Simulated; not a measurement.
{"formula": "GeTaF7", "space_group": "P2_1", "property": "one free layer's structure and bands, and the energy to peel it off the crystal", "method": {"name": "r²SCAN+rVV10, with HSE06 for the gap that is marked so", "program": "dft", "known_error": "In our tests its exfoliation energies lay within the wide scatter of measurements for three crystals and 35% under the one measurement for a fourth, the gaps of 11 monolayers were on average a fifth narrower than tunnelling spectra give on a substrate (which itself narrows them), and the ionisation energies of three dichalcogenides were within 0.15 eV of the usual values on a substrate, so that with the narrow gaps their affinities came out 0.4 to 0.6 eV too large, while wide-gap BN's ionisation energy was 1.5 eV too small. Those tests were all without HSE06."}, "notes": ["X lies along the layer's a, and Y along its b.", "The layer's other figures leave out spin–orbit coupling.", "The layer was relaxed with about 14 Å of vacuum between its images, keeping its symmetry, and wasn't tested for distortions or unstable vibrations. Its cell is converged to about 0.3% by its stress, with any steps made between relaxations in fixed cells.", "The space group and the ground state are the bulk crystal's, as are the sizes of the errors in the later notes, though their warnings about the method hold for the layer too.", "The remaining notes are on the crystal's structure and ground state.", "The gap of a halide in r²SCAN+rVV10 is typically 25 to 35% too narrow, by our tests."], "caution": "Some of these results are doubtful; see the notes after them.", "values": {"exfoliation_energy_meV_per_Å2": 24.1, "exfoliation_energy_meV_per_atom": 64, "exfoliation_energy_without_relaxing_the_layer_meV_per_Å2": 34.8, "layer_band_gap_eV": 5.13, "layer_gap_is_direct": null, "layer_least_direct_gap_eV": 5.21, "layer_least_direct_gap_at": "a point 0.5 of the way from Γ to X", "layer_band_gap_hse06_eV": 6.1, "layer_band_gap_with_spin_orbit_eV": 5.05, "layer_ionisation_energy_eV": 8.21, "layer_electron_affinity_eV": 3.08, "layer_magnetic_order": "none", "layer_thickness_between_outermost_nuclei_Å": 3.6, "layer_strain_when_freed_percent": {"least": -2.2, "greatest": -0.7}, "layer_spacing_in_the_crystal_Å": 4.86, "shortest_contact_between_layers_Å": 2.56}, "structure": {"free_layer": {"layer_group_in_its_standard_setting": "p2_111", "cell": {"a": 6.513, "b": 7.201, "gamma": 90.0}, "columns": ["element", "x", "y", "height_Å"], "atoms": [["Ge", 0.1672, 0.5712, -1.799], ["Ge", 0.8328, 0.0712, 1.799], ["Ta", 0.3003, 0.093, -0.303], ["Ta", 0.6997, 0.593, 0.303], ["F", 0.5042, 0.1063, -1.579], ["F", 0.1745, 0.9214, -1.523], ["F", 0.1735, 0.2946, -1.494], ["F", 0.7188, 0.3996, -0.927], ["F", 0.7135, 0.7919, -0.898], ["F", 0.4086, 0.5883, -0.784], ["F", 0.0204, 0.5984, -0.207], ["F", 0.9796, 0.0984, 0.207], ["F", 0.5914, 0.0883, 0.784], ["F", 0.2865, 0.2919, 0.898], ["F", 0.2812, 0.8996, 0.927], ["F", 0.8265, 0.7946, 1.494], ["F", 0.8255, 0.4214, 1.523], ["F", 0.4958, 0.6063, 1.579]], "relaxed_in": "r²SCAN+rVV10"}, "bulk_crystal": {"cell": {"a": 4.871, "b": 7.359, "c": 6.556, "beta": 93.13}, "sites": [["Ge", "2a", 0.0981, 0, 0.1735], ["Ta", "2a", 0.4568, 0.4606, 0.2991], ["F", "2a", 0.1553, 0.4478, 0.4634], ["F", "2a", 0.1969, 0.6088, 0.137], ["F", "2a", 0.2188, 0.2554, 0.1529], ["F", "2a", 0.306, 0.7593, 0.6815], ["F", "2a", 0.3282, 0.1691, 0.6996], ["F", "2a", 0.3783, 0.9759, 0.403], ["F", "2a", 0.3959, 0.9479, -0.0052]], "relaxed_in": "r²SCAN+rVV10", "starting_structure": "a guess, made by putting other elements into another crystal's structure, and relaxing or resizing it with learned potentials"}}, "ground_state": {"method": "r²SCAN+rVV10", "program": "dft", "energy_above_hull_meV_per_atom": 0, "magnetic_order": "none"}, "notes_on_the_results": {"notes": ["The layer's gap comes out indirect, with its valence top at Γ and its conduction bottom at X, but by under 0.1 eV, too little for the method to settle.", "In HSE06, by the DFT code, at the same positions and without spin–orbit coupling, the layer's gap is 6.10 eV, direct or nearly so. The crystal's gap in HSE06 is 5.77 eV.", "In the DFT code's r²SCAN+rVV10, the layer's gap is 5.05 eV with spin–orbit coupling and 5.13 eV without.", "The shortest contact between the crystal's layers is Ge–F, which may be partly a chemical bond, unlike those in the van der Waals crystals of our tests."]}, "run_times": {"this_property": ["r²SCAN+rVV10 single point, 6 runs (18 atoms): from 20 s (72 k-points) to 34 s (16 k-points, cell with vacuum) on 4 vCPUs (AMD EPYC), summing to 2.4 min.", "r²SCAN+rVV10 single point, 4 runs (18 atoms, 72 k-points): 10 to 12 s each on 16 vCPUs (AMD EPYC), summing to 45 s.", "r²SCAN+rVV10 relaxation in a fixed cell, 5 runs (18 atoms, 12 k-points, cell with vacuum): from 16 s to 21 s (both of those: 6 steps) on 16 vCPUs (AMD EPYC), summing to 95 s.", "r²SCAN+rVV10 single point with band energies, 4 runs (18 atoms, cell with vacuum): from 19 s (16 k-points, bands at 35 k-points) to 30 s (16 k-points, bands at 56 k-points) on 16 vCPUs (AMD EPYC), summing to 1.7 min.", "HSE06 single point with band energies (18 atoms, 9 k-points, bands at 3 k-points, cell with vacuum): 39 s on 32 vCPUs (AMD EPYC).", "HSE06 single point with band energies (18 atoms, 24 k-points, bands at 3 k-points): 31 s on 16 vCPUs (AMD EPYC).", "r²SCAN+rVV10+SOC single point with band energies (18 atoms, 9 k-points, bands at 15 k-points, cell with vacuum): 36 s on 16 vCPUs (AMD EPYC).", "Together these used 1.9 vCPU-hours."]}}